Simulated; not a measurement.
{"formula": "KSbO3", "space_group": "Pn-3", "property": "effective masses", "method": {"name": "r²SCAN without spin–orbit coupling or phonons, as the bare bands' conductivity masses, averaged over each edge's carriers at 300 K", "program": "The DFT code and BoltzTraP2 26.3.1", "known_error": "We have no test on bands as narrow as its holes', whose masses depend strongly on the functional, and whose real carriers often hop as small polarons, while in our tests the electrons' masses of 12 semiconductors were 8% off HSE06's."}, "notes": ["The distance to the next band is the least at one k-point, among the states within 0.1 eV of the edge.", "A density-of-states mass gives the effective density of states at 300 K, and can lie under the conductivity mass where a band isn't parabolic.", "The remaining notes are on the crystal's structure and ground state.", "The gap in r²SCAN is typically 20 to 30% too narrow, by our tests."], "structure": {"origin_choice": 2, "cell": {"a": 9.619}, "sites": [["K", "4b", 0, 0, 0], ["K", "8e", 0.4036, 0.4036, 0.4036], ["Sb", "12g", 0.0924, 0.75, 0.25], ["O", "12f", 0.6121, 0.25, 0.25], ["O", "24h", 0.0405, 0.0944, 0.7468]], "relaxed_in": "r²SCAN", "starting_structure": "a measured one from the Crystallography Open Database"}, "values": {"electron_mass_mₑ": 0.39, "electron_density_of_states_mass_mₑ": 0.38, "effective_density_of_conduction_states_at_300_K_per_cm3": 6e+18, "conduction_bottom_at": "Γ", "distance_to_the_next_conduction_band_eV": 1.58, "hole_mass_mₑ": 12, "hole_density_of_states_mass_mₑ": 5.9, "effective_density_of_valence_states_at_300_K_per_cm3": 3.6e+20, "valence_top_at": "Γ", "distance_to_the_next_valence_band_eV": 0.0}, "ground_state": {"method": "r²SCAN", "program": "dft", "energy_above_hull_meV_per_atom": 0, "magnetic_order": "none"}, "run_times": {"this_property": ["r²SCAN single point with band energies, 6 runs (60 atoms, 3×3×3 k-mesh): from 16 s (bands at 8 k-points) to 6.4 min (bands at 320 k-points) on 16 vCPUs, summing to 14 min.", "BoltzTraP2, band interpolation and Boltzmann transport (60 atoms, 17 bands, 70 irreducible k-points): 5 s on 4 vCPUs (Intel Xeon).", "Together these used 3.8 vCPU-hours."]}}